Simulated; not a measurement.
{"defect": "a vacancy of As", "place": "8.2 Å into the InAs from interface 2, the lower cation-terminated (001) face of InAs under Al₂O₃", "stack": "Al₂O₃ on In-terminated InAs(001)", "series": ["the As vacancy in a stack of Al₂O₃ on In-terminated InAs(001), by its depth at interface 1, the upper cation-terminated (001) face of InAs under Al₂O₃"], "model": "The clean cell has 256 atoms and is 12.2 × 12.2 Å in the plane. It repeats 16 Å of InAs and 13 Å of amorphous Al₂O₃, with no vacuum. The cell is a periodic stack of 16 Å of InAs(001), at its own r²SCAN lattice in the plane, and 13 Å of amorphous Al₂O₃, of about 3.2 g/cm³. The channel's two faces have 34 In–O and 2 In–H bonds. The film has just enough oxygen to close every shell. The learned potentials NEP89 and PET-MAD melted the film and cooled it over about 140 ps, with restraints that kept the faces' chosen bonds, the layers and a small dipole, and kept it from crystallising. It was chosen from several such quenches for a clean gap and a weak field in the channel, in r²SCAN. r²SCAN made and undid 24 defects in it, to let it settle, and relaxed its atoms and its period. A real interface has many local structures, and this is only one model.", "method": "Plane-wave PAW DFT in our DFT code, with waves that fade out about a cutoff of 510 eV and end at 561, the one k-point (¼, ¼, ¼) and 0.01 eV of Gaussian smearing. The meta-GGA r²SCAN and the screened hybrid HSE06 each relaxed all the atoms, at a fixed lattice. The learned potential PET-MAD, which knows no charge, relaxed 68 starts near this site and proposed 34 forms. Rough neutral single points, and then the relaxed states' orbitals, suggested which charges could be stable with the Fermi level between about -0.2 and 1.2 eV on HSE06's scale below. No charge past ±4 was tried, nor past ±2 in a cell that differs from the clean one only by an O atom or an added H. r²SCAN relaxed the likeliest forms, and some that were built by rule, with the charge +3, +2, +1, 0, −1, −2, −3 or −4. In each charge that it held, it also relaxed any new form among the lowest two that another learned potential found from those forms and 32 or more distortions. That search had two rounds, whose starts and forms are counted together, repeats included. The second had more and other distortions, and handed up to twice as many forms to r²SCAN. HSE06 relaxed the lowest of them and further starts, with the charge +3, +2, +1, 0, −1, −2, −3 or −4. Each charge's lowest state was then solved again, in every functional, with a free spin and a search for lower electronic states. A charge counts only if it stays at the defect. Its periodic images are removed by this study's own solution of Komsa and Pasquarello's model, with a Gaussian charge and a fitted dipole between layers of calculated permittivity, lined up at the far atoms. As a check, HSE06 relaxed each state again in a cell of twice the area, without that search. A layer's band edges are calculated apart, in the same functional on a k-mesh, and lined up by the potential at its inner atoms. They are the bulk material's, and lack a thin layer's confinement, though a monolayer's are those of the lone sheet. A crystal's have r²SCAN's shift from spin–orbit coupling, which nothing else has, and a glass's lie in the tails of its bands. No energy has vibrations or temperature.", "known_errors": "Against 10 measured levels of dangling bonds at Si and SiC under SiO₂, HSE06 was 0.58 eV off on average (28% of the gap). That failed our check, as it did no better between like cases than predicting no change. On Si its +1/0 levels were on average 0.31 eV too low (28%), and its 0/−1 levels 0.13 eV too high (12%). On SiC those of a C adatom over a second-layer C, which may not be the measured centre, were 2.01 eV too high (62%). Against 46 measured levels of main-group defects in bulk crystals, placed in the middle of such stacks' channels, HSE06 gave a value for 43, and was 0.13 eV off on average (7% of the gap). That missed our marks, but beat predicting no change between like cases. Against 24 measured levels of transition metals placed likewise, HSE06 was 0.18 eV off on average (13% of the gap). That passed our check. Against 9 measured levels in insulators, which are less surely assigned, HSE06 gave a value for 7, and was 0.54 eV off on average (8% of the insulator's calculated gap), mostly too low. That missed our marks, but beat predicting no change between like cases. Against 36 measured valence offsets at insulators, HSE06 was 0.73 eV off on average (36% of their size), mostly too low. That missed our marks, but beat predicting no change between like cases. HSE06's isotropic hyperfine couplings were a median of 22% from 9 measured ones. That missed our marks, but beat predicting no change between like cases. This stack's HSE06 barrier for holes from InAs into amorphous Al₂O₃, as a mean over its interfaces, is 0.59 eV (22%) under the median of 2 laboratories' measurements. This stack's HSE06 barrier for electrons from the valence edge of InAs into amorphous Al₂O₃, as a mean over its interfaces, is 0.10 eV (3%) under the median of 2 laboratories' measurements. A 4×4 k-mesh moved r²SCAN's formation energies of seven defects by up to 0.03 eV (about 1%) in a stack on Si that is 12 Å wide, and a Si vacancy's by 0.18 eV (about 5%) in one of 11 Å. The search for forms had one round unless the method says two, and it can miss a lower one, above all in a glass. After one round, a harder search put some charge over 0.1 eV lower in r²SCAN in 18 of 70 random defects, by 0.55 eV on average (19% of those formation energies) and up to 1.3. After two, a third round did so in 8 of 50 others, by 0.47 eV on average (23% of those formation energies) and up to 1.0. A state with fewer than two unpaired electrons had our DFT code's light search for lower electronic states, and its standard one lowered none of 180 such states. In 139 defects, VASP's r²SCAN levels on the same structures differed by 0.02 eV on average (0.8% of the first layer's HSE06 gap).", "notes": ["In HSE06 these atoms have left their sites in the clean stack, by up to 1.6 Å: in charge −3, In49. The energies and levels of such a charge include that rearrangement.", "In a cell of twice the area, charge −2 didn't stay at the defect or gave no result, so it may be bound only by the small cell.", "At a level outside the gap of InAs, one of the two charges would in time give its carrier to those bands. It stays at the defect here, since this thin cell's gap is wider or its own atoms hold it."], "conventions": "Edges, levels and orbitals count from each functional's own valence edge of InAs, where that layer comes nearest to the defect. A formation energy has the Fermi level there, and exchanges atoms with grey As. A solid element has its r²SCAN structure, with rVV10 for As, a dense k-mesh, and no spin unless it's Cr, Mn, Fe, Co or Ni. Atoms keep their numbers in the clean stack. The near atoms' places count from the defect's centre, with z across the layers. Each is at its periodic image nearest that, so a bond may cross the cell's edge. An IAO charge is an atom's charge in our DFT code's intrinsic atomic orbitals. A distortion includes any shift of whole layers against each other, which so small a cell can exaggerate.", "the_site_in_the_clean_stack_in_HSE06": {"atoms": [{"atom": "As46", "bonds_angstrom": ["In 2.632", "In 2.636", "In 2.643", "In 2.643"], "bond_angles_degrees": [107.9, 108.5, 109.4, 109.6, 109.9, 111.5], "iao_charge": -0.26}], "distances_between_its_neighbours_angstrom": [4.26, 4.28, 4.3, 4.31, 4.33, 4.37]}, "band_edges_eV": {"HSE06": {"InAs": {"valence": 0.0, "conduction": 0.25}, "amorphous Al₂O₃": {"valence": -1.8, "conduction": 3.64}}, "HISS": {"InAs": {"valence": 0.0, "conduction": 0.55}, "amorphous Al₂O₃": {"valence": -2.3, "conduction": 4.2}}, "TASK": {"InAs": {"valence": 0.0, "conduction": 0.57}, "amorphous Al₂O₃": {"valence": -1.32, "conduction": 4.8}}, "r²SCAN": {"InAs": {"valence": 0.0, "conduction": -0.02}, "amorphous Al₂O₃": {"valence": -1.21, "conduction": 3.16}}}, "lowest held charges as the Fermi level rises through the gap of InAs": {"HSE06": ["+1"], "HISS": ["+3", "+1"], "TASK": ["+1", "−1"], "r²SCAN": ["+1"]}, "charge_transition_levels": [{"charges": "+3/+2", "eV": {"HSE06": 0.29, "HISS": 0.42, "TASK": -0.04, "r²SCAN": 0.04}, "against InAs": {"over the conduction edge": ["HSE06", "r²SCAN"], "in the gap": ["HISS"], "under the valence edge": ["TASK"]}, "in_HSE06": {"both_charges_can_be_the_lowest": false, "mass_weighted_distortion_angstrom_root_u": 8.7, "from the edges of InAs, eV": {"over_valence": 0.29, "under_conduction": -0.04}, "from the edges of amorphous Al₂O₃, eV": {"over_valence": 2.08, "under_conduction": 3.35}, "at the fixed atoms of charge +3": {"vertical_level_eV": 0.76, "relaxation_energy_eV": 0.47}, "at the fixed atoms of charge +2": {"vertical_level_eV": -0.39, "relaxation_energy_eV": 0.68}, "eV in a cell of twice the area": 0.29}}, {"charges": "+3/+1", "eV": {"HSE06": -0.01, "HISS": 0.16, "TASK": -0.37, "r²SCAN": -0.23}, "against InAs": {"under the valence edge": ["HSE06", "TASK", "r²SCAN"], "in the gap": ["HISS"]}, "in_HSE06": {"both_charges_can_be_the_lowest": true, "mass_weighted_distortion_angstrom_root_u": 19.3, "note": "The two charges differ in their bonds, so the distortion and any relaxation energy include that rebonding, which may have a barrier.", "from the edges of InAs, eV": {"over_valence": -0.01, "under_conduction": 0.25}, "from the edges of amorphous Al₂O₃, eV": {"over_valence": 1.79, "under_conduction": 3.65}, "eV in a cell of twice the area": -0.01}}, {"charges": "+2/+1", "eV": {"HSE06": -0.3, "HISS": -0.09, "TASK": -0.7, "r²SCAN": -0.5}, "against InAs": {"under the valence edge": ["HSE06", "HISS", "TASK", "r²SCAN"]}, "in_HSE06": {"both_charges_can_be_the_lowest": false, "mass_weighted_distortion_angstrom_root_u": 12.7, "note": "The two charges differ in their bonds, so the distortion and any relaxation energy include that rebonding, which may have a barrier.", "from the edges of InAs, eV": {"over_valence": -0.3, "under_conduction": 0.55}, "from the edges of amorphous Al₂O₃, eV": {"over_valence": 1.49, "under_conduction": 3.95}, "at the fixed atoms of charge +2": {"vertical_level_eV": 0.47, "relaxation_energy_eV": 0.77}, "eV in a cell of twice the area": -0.3}}, {"charges": "+1/0", "eV": {"HSE06": 0.74, "HISS": 0.94, "TASK": 0.59, "r²SCAN": 0.48}, "against InAs": {"over the conduction edge": ["HSE06", "HISS", "TASK", "r²SCAN"]}, "in_HSE06": {"both_charges_can_be_the_lowest": false, "mass_weighted_distortion_angstrom_root_u": 9.0, "from the edges of InAs, eV": {"over_valence": 0.74, "under_conduction": -0.49}, "from the edges of amorphous Al₂O₃, eV": {"over_valence": 2.54, "under_conduction": 2.9}, "at the fixed atoms of charge +1": {"vertical_level_eV": 1.08, "relaxation_energy_eV": 0.34}, "at the fixed atoms of charge 0": {"vertical_level_eV": 0.34, "relaxation_energy_eV": 0.4}, "eV in a cell of twice the area": 0.82}}, {"charges": "+1/−1", "eV": {"HSE06": 0.63, "HISS": 0.85, "TASK": 0.44, "r²SCAN": 0.4}, "against InAs": {"over the conduction edge": ["HSE06", "HISS", "r²SCAN"], "in the gap": ["TASK"]}, "in_HSE06": {"both_charges_can_be_the_lowest": true, "mass_weighted_distortion_angstrom_root_u": 19.2, "note": "The two charges differ in their bonds, so the distortion and any relaxation energy include that rebonding, which may have a barrier.", "from the edges of InAs, eV": {"over_valence": 0.63, "under_conduction": -0.39}, "from the edges of amorphous Al₂O₃, eV": {"over_valence": 2.43, "under_conduction": 3.01}, "eV in a cell of twice the area": 0.61}}, {"charges": "0/−1", "eV": {"HSE06": 0.53, "HISS": 0.76, "TASK": 0.28, "r²SCAN": 0.32}, "against InAs": {"over the conduction edge": ["HSE06", "HISS", "r²SCAN"], "in the gap": ["TASK"]}, "in_HSE06": {"both_charges_can_be_the_lowest": false, "mass_weighted_distortion_angstrom_root_u": 15.5, "note": "The two charges differ in their bonds, so the distortion and any relaxation energy include that rebonding, which may have a barrier.", "from the edges of InAs, eV": {"over_valence": 0.53, "under_conduction": -0.28}, "from the edges of amorphous Al₂O₃, eV": {"over_valence": 2.32, "under_conduction": 3.11}, "at the fixed atoms of charge 0": {"vertical_level_eV": 0.97, "relaxation_energy_eV": 0.44}, "at the fixed atoms of charge −1": {"vertical_level_eV": 0.1, "relaxation_energy_eV": 0.43}, "eV in a cell of twice the area": 0.41}}, {"charges": "−1/−2", "eV": {"HSE06": 1.18, "HISS": 1.4, "TASK": 1.38, "r²SCAN": 1.01}, "against InAs": {"over the conduction edge": ["HSE06", "HISS", "TASK", "r²SCAN"]}, "in_HSE06": {"both_charges_can_be_the_lowest": true, "note": "The two charges differ in their bonds, so the distortion and any relaxation energy include that rebonding, which may have a barrier.", "from the edges of InAs, eV": {"over_valence": 1.18, "under_conduction": -0.93}, "from the edges of amorphous Al₂O₃, eV": {"over_valence": 2.98, "under_conduction": 2.46}, "at the fixed atoms of charge −1": {"vertical_level_eV": 1.41, "relaxation_energy_eV": 0.23}, "at the fixed atoms of charge −2": {"vertical_level_eV": 1.13, "relaxation_energy_eV": 0.05}}}, {"charges": "−2/−3", "eV": {"HSE06": 1.27, "HISS": 1.43, "TASK": 1.25, "r²SCAN": 0.91}, "against InAs": {"over the conduction edge": ["HSE06", "HISS", "TASK", "r²SCAN"]}, "in_HSE06": {"both_charges_can_be_the_lowest": true, "note": "The two charges differ in their bonds, so the distortion and any relaxation energy include that rebonding, which may have a barrier.", "from the edges of InAs, eV": {"over_valence": 1.27, "under_conduction": -1.02}, "from the edges of amorphous Al₂O₃, eV": {"over_valence": 3.06, "under_conduction": 2.37}, "at the fixed atoms of charge −2": {"vertical_level_eV": 1.5, "relaxation_energy_eV": 0.23}, "at the fixed atoms of charge −3": {"vertical_level_eV": 0.77, "relaxation_energy_eV": 0.5}}}], "U = E(q+1) + E(q−1) − 2E(q), in eV, by q": {"+2": {"HSE06": -0.59, "HISS": -0.51, "TASK": -0.66, "r²SCAN": -0.55}, "+1": {"HSE06": 1.04, "HISS": 1.03, "TASK": 1.29, "r²SCAN": 0.98}, "0": {"HSE06": -0.21, "HISS": -0.19, "TASK": -0.31, "r²SCAN": -0.16}, "−1": {"HSE06": 0.65, "HISS": 0.64, "TASK": 1.1, "r²SCAN": 0.7}, "−2": {"HSE06": 0.09, "HISS": 0.04, "TASK": -0.13, "r²SCAN": -0.1}, "−3": {"r²SCAN": 0.56}}, "charge_states": [{"charge": "+3", "formation_energy_eV": {"HSE06": 2.17, "HISS": 2.12, "r²SCAN": 2.81}, "in_HSE06": {"net_spin_moment_mu_B": 0, "atoms": [{"atom": "In33", "bonds_angstrom": {"As30": 2.559, "As25": 2.569, "As41": 2.576}, "bond_angles_degrees": [116.4, 118.7, 119.1], "iao_charge": 0.38, "iao_charge_in_the_clean_stack": 0.25}, {"atom": "In49", "bonds_angstrom": {"As64": 2.566, "As43": 2.583, "As57": 2.586}, "bond_angles_degrees": [117.1, 118.7, 120.2], "iao_charge": 0.38, "iao_charge_in_the_clean_stack": 0.26}, {"atom": "In54", "bonds_angstrom": {"As61": 2.571, "As62": 2.575, "As45": 2.58}, "bond_angles_degrees": [114.4, 120.0, 121.7], "iao_charge": 0.38, "iao_charge_in_the_clean_stack": 0.26}, {"atom": "In38", "bonds_angstrom": {"As32": 2.583, "As29": 2.59, "As47": 2.592}, "bond_angles_degrees": [118.5, 118.9, 119.0], "iao_charge": 0.4, "iao_charge_in_the_clean_stack": 0.27}], "distances_across_the_defect_angstrom": {"In33–In49": 5.2, "In49–In38": 5.27, "In33–In38": 5.28, "In33–In54": 5.28, "In54–In38": 5.34, "In49–In54": 5.34}, "largest_move_of_a_host_atom_angstrom": {"within 5 Å": 0.6, "beyond": 0.21}, "localised_orbitals": [{"eV": 0.74, "spin": "both", "filling": 0.0, "share_on_the_near_atoms": 0.6, "largest_shares": {"In49": 0.12, "In54": 0.12, "In33": 0.1, "In38": 0.08}}, {"eV": 1.43, "spin": "both", "filling": 0.0, "share_on_the_near_atoms": 0.41, "largest_shares": {"In33": 0.12, "In38": 0.08, "In36": 0.04, "In39": 0.03}}, {"eV": 1.63, "spin": "both", "filling": 0.0, "share_on_the_near_atoms": 0.41, "largest_shares": {"In33": 0.1, "In54": 0.06, "In49": 0.05, "In38": 0.03}}], "included_correction_for_periodic_images_eV": 0.46, "near_atoms_angstrom": {"In38": [-1.84, -1.86, -1.9], "In49": [1.91, -1.88, 1.81], "In33": [1.92, 1.85, -1.83], "In54": [-1.85, 1.92, 1.87], "As47": [-3.05, -3.04, 0.06], "As64": [0.0, -3.07, 3.03], "As45": [-3.03, 3.11, -0.1], "As57": [3.09, 0.05, 3.06], "As30": [0.08, 3.06, -3.13], "As32": [0.09, -3.09, -3.1], "As29": [-3.05, 0.06, -3.15], "As61": [-3.06, 0.04, 3.14], "As41": [3.12, 3.1, 0.08], "As43": [3.12, -3.11, -0.11], "As62": [0.05, 3.05, 3.19], "As25": [3.17, -0.02, -3.08], "In70": [-1.44, -1.47, 4.6]}}, "change of HSE06's formation energy in a cell of twice the area, eV": 0.03}, {"charge": "+2", "formation_energy_eV": {"HSE06": 2.46, "HISS": 2.54, "r²SCAN": 2.85}, "in_HSE06": {"net_spin_moment_mu_B": 1, "atoms": [{"atom": "In33", "bonds_angstrom": {"As25": 2.58, "As30": 2.581, "As41": 2.584}, "bond_angles_degrees": [113.7, 115.6, 117.8], "iao_charge": 0.33, "iao_charge_in_the_clean_stack": 0.25}, {"atom": "In49", "bonds_angstrom": {"As64": 2.639, "As43": 2.655, "As57": 2.656}, "bond_angles_degrees": [106.4, 107.8, 109.9], "iao_charge": 0.16, "iao_charge_in_the_clean_stack": 0.26}, {"atom": "In54", "bonds_angstrom": {"As61": 2.578, "As62": 2.582, "As45": 2.592}, "bond_angles_degrees": [113.5, 118.0, 119.5], "iao_charge": 0.33, "iao_charge_in_the_clean_stack": 0.26}, {"atom": "In38", "bonds_angstrom": {"As32": 2.59, "As47": 2.593, "As29": 2.604}, "bond_angles_degrees": [116.9, 117.4, 118.6], "iao_charge": 0.37, "iao_charge_in_the_clean_stack": 0.27}], "distances_across_the_defect_angstrom": {"In33–In49": 4.45, "In49–In38": 4.6, "In49–In54": 4.66, "In33–In54": 5.0, "In33–In38": 5.03, "In54–In38": 5.1}, "largest_move_of_a_host_atom_angstrom": {"within 5 Å": 0.47, "beyond": 0.09}, "hirshfeld_spins": {"In49": 0.35, "In33": 0.08, "In54": 0.08, "In38": 0.05}, "hyperfine_couplings_MHz": [{"atom": "In49", "isotope": "In-115", "isotropic": 1483.1, "principal_values": [1388.2, 1388.4, 1672.7]}, {"atom": "As57", "isotope": "As-75", "isotropic": 51.5, "principal_values": [34.3, 37.6, 82.6]}, {"atom": "As64", "isotope": "As-75", "isotropic": 33.5, "principal_values": [14.2, 16.8, 69.4]}, {"atom": "In54", "isotope": "In-115", "isotropic": 31.6, "principal_values": [14.0, 14.2, 66.6]}], "localised_orbitals": [{"eV": -0.32, "spin": "up", "filling": 1.0, "share_on_the_near_atoms": 0.72, "largest_shares": {"In49": 0.29, "In54": 0.07, "In33": 0.07, "As64": 0.06}}, {"eV": 0.44, "spin": "down", "filling": 0.0, "share_on_the_near_atoms": 0.71, "largest_shares": {"In49": 0.23, "In54": 0.1, "In33": 0.09, "In38": 0.07}}, {"eV": 1.17, "spin": "up", "filling": 0.0, "share_on_the_near_atoms": 0.39, "largest_shares": {"In33": 0.1, "In38": 0.07, "In49": 0.04, "As30": 0.03}}, {"eV": 1.34, "spin": "up", "filling": 0.0, "share_on_the_near_atoms": 0.52, "largest_shares": {"In38": 0.14, "In54": 0.07, "In33": 0.07, "As47": 0.03}}], "included_correction_for_periodic_images_eV": 0.21, "near_atoms_angstrom": {"In49": [1.52, -1.48, 1.4], "In33": [1.84, 1.71, -1.69], "In54": [-1.75, 1.81, 1.79], "In38": [-1.76, -1.81, -1.8], "As64": [0.04, -3.01, 2.96], "As57": [3.03, 0.0, 3.01], "As30": [0.1, 3.02, -3.08], "As45": [-3.02, 3.08, -0.08], "As47": [-3.06, -3.04, 0.07], "As43": [3.06, -3.06, -0.07], "As29": [-3.03, 0.05, -3.11], "As32": [0.09, -3.09, -3.08], "As61": [-3.05, 0.04, 3.14], "As41": [3.11, 3.09, 0.08], "As62": [0.04, 3.05, 3.18], "As25": [3.17, -0.02, -3.05], "In70": [-1.44, -1.51, 4.56]}}, "change of HSE06's formation energy in a cell of twice the area, eV": 0.03}, {"charge": "+1", "formation_energy_eV": {"HSE06": 2.15, "HISS": 2.45, "r²SCAN": 2.35}, "in_HSE06": {"net_spin_moment_mu_B": 0, "atoms": [{"atom": "In33", "bonds_angstrom": {"As25": 2.68, "As41": 2.685, "As30": 2.751, "In49": 3.15}, "bond_angles_degrees": [95.6, 96.3, 100.7, 102.0, 103.3, 151.9], "iao_charge": 0.13, "iao_charge_in_the_clean_stack": 0.25}, {"atom": "In49", "bonds_angstrom": {"As43": 2.696, "As57": 2.698, "As64": 2.753, "In33": 3.15}, "bond_angles_degrees": [96.3, 97.1, 100.6, 101.7, 105.6, 150.2], "iao_charge": 0.14, "iao_charge_in_the_clean_stack": 0.26}, {"atom": "In54", "bonds_angstrom": {"As61": 2.58, "As62": 2.582, "As45": 2.584}, "bond_angles_degrees": [113.9, 117.8, 120.5], "iao_charge": 0.34, "iao_charge_in_the_clean_stack": 0.26}, {"atom": "In38", "bonds_angstrom": {"As32": 2.59, "As47": 2.594, "As29": 2.598}, "bond_angles_degrees": [117.4, 118.1, 118.8], "iao_charge": 0.38, "iao_charge_in_the_clean_stack": 0.27}], "distances_across_the_defect_angstrom": {"In33–In49": 3.15, "In33–In54": 4.44, "In49–In38": 4.44, "In33–In38": 4.47, "In49–In54": 4.49, "In54–In38": 5.18}, "new_bonds_angstrom": {"In33–In49": 3.15}, "largest_move_of_a_host_atom_angstrom": {"within 5 Å": 0.57, "beyond": 0.2}, "localised_orbitals": [{"eV": 1.4, "spin": "both", "filling": 0.0, "share_on_the_near_atoms": 0.47, "largest_shares": {"In38": 0.11, "In54": 0.09, "In33": 0.04, "In49": 0.03}}, {"eV": 1.58, "spin": "both", "filling": 0.0, "share_on_the_near_atoms": 0.45, "largest_shares": {"In54": 0.1, "In49": 0.07, "In33": 0.06, "As30": 0.03}}, {"eV": 1.65, "spin": "both", "filling": 0.0, "share_on_the_near_atoms": 0.4, "largest_shares": {"In38": 0.09, "In54": 0.08, "As62": 0.03, "As45": 0.03}}], "included_correction_for_periodic_images_eV": 0.06, "near_atoms_angstrom": {"In49": [1.49, -1.14, 1.08], "In33": [1.49, 1.12, -1.11], "In54": [-1.78, 1.86, 1.8], "In38": [-1.79, -1.82, -1.84], "As64": [0.13, -2.82, 2.78], "As30": [0.2, 2.8, -2.86], "As57": [3.02, 0.01, 2.98], "As41": [3.03, 3.0, 0.02], "As25": [3.11, 0.03, -2.95], "As43": [3.05, -3.02, -0.07], "As47": [-3.07, -3.04, 0.06], "As45": [-3.04, 3.1, -0.08], "As32": [0.1, -3.09, -3.08], "As29": [-3.06, 0.05, -3.12], "As61": [-3.06, 0.06, 3.12], "As62": [0.05, 3.07, 3.17], "In70": [-1.41, -1.51, 4.49]}}, "change of HSE06's formation energy in a cell of twice the area, eV": 0.03, "higher_forms_without_the_electronic_search": {"HSE06": [{"eV_higher": 0.15, "net_spin_moment_mu_B": 0}], "r²SCAN": [{"eV_higher": 0.1, "net_spin_moment_mu_B": 0, "new_bonds_angstrom": {"In33–In54": 3.22}}, {"eV_higher": 0.14, "net_spin_moment_mu_B": 0}]}}, {"charge": "0", "formation_energy_eV": {"HSE06": 2.89, "HISS": 3.39, "r²SCAN": 2.83}, "in_HSE06": {"net_spin_moment_mu_B": 1, "atoms": [{"atom": "In33", "bonds_angstrom": {"As25": 2.669, "As41": 2.67, "As30": 2.732, "In49": 3.142}, "bond_angles_degrees": [97.5, 98.3, 99.7, 104.1, 105.9, 146.6], "iao_charge": 0.15, "iao_charge_in_the_clean_stack": 0.25}, {"atom": "In49", "bonds_angstrom": {"As43": 2.711, "As57": 2.765, "As64": 2.784, "In33": 3.142}, "bond_angles_degrees": [92.3, 95.8, 98.5, 101.1, 102.7, 156.3], "iao_charge": 0.12, "iao_charge_in_the_clean_stack": 0.26}, {"atom": "In54", "bonds_angstrom": {"As45": 2.582, "As61": 2.583, "As62": 2.592}, "bond_angles_degrees": [113.5, 118.6, 119.4], "iao_charge": 0.34, "iao_charge_in_the_clean_stack": 0.26}, {"atom": "In38", "bonds_angstrom": {"As47": 2.665, "As32": 2.681, "As29": 2.708}, "bond_angles_degrees": [104.6, 104.8, 108.7], "iao_charge": 0.15, "iao_charge_in_the_clean_stack": 0.27}], "distances_across_the_defect_angstrom": {"In33–In49": 3.14, "In49–In38": 3.59, "In33–In38": 3.95, "In49–In54": 4.41, "In33–In54": 4.5, "In54–In38": 4.58}, "new_bonds_angstrom": {"In33–In49": 3.14}, "largest_move_of_a_host_atom_angstrom": {"within 5 Å": 0.7, "beyond": 0.21}, "hirshfeld_spins": {"In38": 0.28, "In33": 0.1, "As47": 0.06, "As32": 0.06}, "hyperfine_couplings_MHz": [{"atom": "In38", "isotope": "In-115", "isotropic": 2884.3, "principal_values": [2807.3, 2811.7, 3033.8]}, {"atom": "In33", "isotope": "In-115", "isotropic": 1188.8, "principal_values": [1162.0, 1170.0, 1234.5]}, {"atom": "As47", "isotope": "As-75", "isotropic": 201.1, "principal_values": [184.5, 188.4, 230.3]}, {"atom": "In49", "isotope": "In-115", "isotropic": -191.0, "principal_values": [-212.7, -199.8, -160.7]}], "localised_orbitals": [{"eV": 0.4, "spin": "up", "filling": 1.0, "share_on_the_near_atoms": 0.63, "largest_shares": {"In38": 0.23, "In33": 0.09, "As47": 0.06, "As32": 0.05}}, {"eV": 0.95, "spin": "down", "filling": 0.0, "share_on_the_near_atoms": 0.52, "largest_shares": {"In38": 0.17, "In33": 0.08, "In49": 0.05, "As47": 0.04}}, {"eV": 1.28, "spin": "up", "filling": 0.0, "share_on_the_near_atoms": 0.42, "largest_shares": {"In49": 0.09, "In33": 0.08, "In38": 0.04, "As64": 0.03}}, {"eV": 1.34, "spin": "down", "filling": 0.0, "share_on_the_near_atoms": 0.39, "largest_shares": {"In33": 0.07, "In49": 0.07, "In38": 0.05, "As30": 0.02}}], "included_correction_for_periodic_images_eV": 0.0, "near_atoms_angstrom": {"In49": [1.36, -1.13, 0.95], "In33": [1.55, 1.19, -1.16], "In38": [-1.36, -1.47, -1.36], "In54": [-1.8, 1.84, 1.77], "As64": [0.11, -2.83, 2.77], "As30": [0.19, 2.83, -2.87], "As57": [2.96, -0.02, 2.92], "As29": [-2.96, -0.02, -3.0], "As43": [3.03, -3.01, -0.08], "As47": [-3.04, -3.01, 0.03], "As32": [0.06, -3.03, -3.01], "As41": [3.06, 3.04, 0.03], "As25": [3.12, 0.02, -2.98], "As45": [-3.06, 3.11, -0.09], "As62": [0.03, 3.06, 3.14], "As61": [-3.08, 0.05, 3.12], "In70": [-1.42, -1.51, 4.48]}}, "change of HSE06's formation energy in a cell of twice the area, eV": 0.11, "higher_forms_without_the_electronic_search": {"HSE06": [{"eV_higher": 0.09, "net_spin_moment_mu_B": 1}], "r²SCAN": [{"eV_higher": 0.08, "net_spin_moment_mu_B": 1}, {"eV_higher": 0.13, "net_spin_moment_mu_B": 1, "new_bonds_angstrom": {"In33–In49": 3.13}}, {"eV_higher": 0.19, "net_spin_moment_mu_B": 1}]}}, {"charge": "−1", "formation_energy_eV": {"HSE06": 3.42, "HISS": 4.15, "r²SCAN": 3.14}, "in_HSE06": {"net_spin_moment_mu_B": 0, "atoms": [{"atom": "In33", "bonds_angstrom": {"As41": 2.66, "As25": 2.665, "As30": 2.807, "In49": 3.074}, "bond_angles_degrees": [95.0, 95.8, 101.9, 103.9, 106.5, 149.1], "iao_charge": 0.13, "iao_charge_in_the_clean_stack": 0.25}, {"atom": "In49", "bonds_angstrom": {"As57": 2.679, "As43": 2.679, "As64": 2.818, "In33": 3.074}, "bond_angles_degrees": [95.9, 96.2, 101.2, 103.2, 108.1, 148.5], "iao_charge": 0.16, "iao_charge_in_the_clean_stack": 0.26}, {"atom": "In54", "bonds_angstrom": {"As61": 2.661, "As45": 2.667, "As62": 2.856, "In38": 3.099}, "bond_angles_degrees": [92.6, 97.1, 102.5, 103.8, 109.2, 148.4], "iao_charge": 0.15, "iao_charge_in_the_clean_stack": 0.26}, {"atom": "In38", "bonds_angstrom": {"As47": 2.665, "As29": 2.699, "As32": 2.844, "In54": 3.099}, "bond_angles_degrees": [96.6, 97.3, 101.8, 102.3, 108.5, 147.0], "iao_charge": 0.14, "iao_charge_in_the_clean_stack": 0.27}], "distances_across_the_defect_angstrom": {"In33–In49": 3.07, "In54–In38": 3.1, "In49–In38": 3.87, "In33–In54": 3.92, "In33–In38": 3.93, "In49–In54": 3.94}, "new_bonds_angstrom": {"In33–In49": 3.07, "In38–In54": 3.1}, "largest_move_of_a_host_atom_angstrom": {"within 5 Å": 0.64, "beyond": 0.41}, "localised_orbitals": [{"eV": 0.16, "spin": "both", "filling": 1.0, "share_on_the_near_atoms": 0.63, "largest_shares": {"In38": 0.09, "In33": 0.09, "In54": 0.06, "In49": 0.06}}], "included_correction_for_periodic_images_eV": 0.03, "near_atoms_angstrom": {"In38": [-1.6, -1.09, -1.07], "In49": [1.64, -1.1, 1.06], "In54": [-1.62, 1.12, 1.1], "In33": [1.65, 1.12, -1.07], "As32": [-0.04, -2.78, -2.75], "As64": [0.15, -2.81, 2.74], "As30": [0.22, 2.8, -2.81], "As62": [-0.14, 2.79, 2.89], "As47": [-3.07, -3.01, 0.06], "As29": [-3.05, 0.05, -3.04], "As45": [-3.03, 3.06, -0.07], "As57": [3.09, 0.03, 3.0], "As61": [-3.05, 0.06, 3.08], "As43": [3.11, -3.03, -0.07], "As25": [3.16, 0.05, -2.98], "As41": [3.1, 3.06, 0.04], "In70": [-1.44, -1.52, 4.43]}}, "change of HSE06's formation energy in a cell of twice the area, eV": -0.01, "higher_forms_without_the_electronic_search": {"HSE06": [{"eV_higher": 0.19, "net_spin_moment_mu_B": 0, "new_bonds_angstrom": {"In33–In49": 2.99, "In38–In49": 3.06, "O186–Al255": 2.24}}], "r²SCAN": [{"eV_higher": 0.14, "net_spin_moment_mu_B": 0, "new_bonds_angstrom": {"In33–In54": 3.1, "In38–In49": 3.09}}, {"eV_higher": 0.18, "net_spin_moment_mu_B": 0, "new_bonds_angstrom": {"In33–In49": 3.0, "In38–In49": 3.06}}, {"eV_higher": 0.21, "net_spin_moment_mu_B": 0, "new_bonds_angstrom": {"In33–In54": 3.06, "In38–In54": 3.03}}, {"eV_higher": 0.31, "net_spin_moment_mu_B": 0, "new_bonds_angstrom": {"In33–In38": 3.07, "In49–In54": 3.21}}]}}, {"charge": "−2", "formation_energy_eV": {"HSE06": 4.6, "HISS": 5.55, "r²SCAN": 4.16}, "in_HSE06": {"net_spin_moment_mu_B": 1, "atoms": [{"atom": "In33", "bonds_angstrom": {"As25": 2.674, "As41": 2.685, "As30": 2.798, "In49": 3.024}, "bond_angles_degrees": [94.6, 95.6, 103.4, 103.4, 105.5, 149.1], "iao_charge": 0.12, "iao_charge_in_the_clean_stack": 0.25}, {"atom": "In49", "bonds_angstrom": {"As57": 2.695, "As43": 2.708, "As64": 2.827, "In33": 3.024}, "bond_angles_degrees": [95.0, 95.7, 102.3, 102.5, 106.9, 149.8], "iao_charge": 0.16, "iao_charge_in_the_clean_stack": 0.26}, {"atom": "In54", "bonds_angstrom": {"As61": 2.684, "As45": 2.715, "As62": 2.817, "In38": 3.176}, "bond_angles_degrees": [93.9, 97.0, 100.3, 104.1, 104.6, 150.6], "iao_charge": 0.09, "iao_charge_in_the_clean_stack": 0.26}, {"atom": "In38", "bonds_angstrom": {"As47": 2.714, "As29": 2.736, "As32": 2.85, "In54": 3.176}, "bond_angles_degrees": [96.4, 96.6, 100.1, 102.4, 102.6, 151.4], "iao_charge": 0.07, "iao_charge_in_the_clean_stack": 0.27}, {"atom": "O198", "bonds_angstrom": {"Al142": 1.735, "Al217": 1.778, "Al156": 2.018}, "bond_angles_degrees": [92.9, 107.3, 130.8], "iao_charge": -0.9, "iao_charge_in_the_clean_stack": -0.89}, {"atom": "Al232", "bonds_angstrom": {"O150": 1.82, "O141": 1.858, "O125": 1.903, "O218": 1.948, "O129": 2.061}, "iao_charge": 1.32, "iao_charge_in_the_clean_stack": 1.3}], "distances_across_the_defect_angstrom": {"In33–In49": 3.02, "In54–In38": 3.18, "In49–In38": 3.68, "In33–In38": 3.72, "In49–In54": 3.76, "In33–In54": 3.83}, "new_bonds_angstrom": {"In33–In49": 3.02, "In38–In54": 3.18, "Al156–O198": 2.02, "O186–Al255": 2.22}, "broken_bonds_angstrom": {"O198–Al232": 2.88}, "largest_move_of_a_host_atom_angstrom": {"within 5 Å": 0.64, "beyond": 0.56}, "hirshfeld_spins": {"In54": 0.16, "In38": 0.11, "As32": 0.04, "In33": 0.04}, "hyperfine_couplings_MHz": [{"atom": "In54", "isotope": "In-115", "isotropic": 2659.6, "principal_values": [2624.1, 2631.4, 2723.3]}, {"atom": "In38", "isotope": "In-115", "isotropic": 2183.9, "principal_values": [2155.9, 2175.7, 2220.2]}, {"atom": "As62", "isotope": "As-75", "isotropic": 321.8, "principal_values": [313.3, 320.0, 332.1]}, {"atom": "As32", "isotope": "As-75", "isotropic": 282.0, "principal_values": [271.8, 274.1, 300.1]}], "localised_orbitals": [{"eV": 0.38, "spin": "up", "filling": 1.0, "share_on_the_near_atoms": 0.64, "largest_shares": {"In33": 0.1, "In38": 0.1, "In54": 0.07, "In49": 0.06}}, {"eV": 0.44, "spin": "down", "filling": 1.0, "share_on_the_near_atoms": 0.65, "largest_shares": {"In38": 0.11, "In33": 0.09, "In54": 0.07, "In49": 0.06}}, {"eV": 1.18, "spin": "up", "filling": 1.0, "share_on_the_near_atoms": 0.54, "largest_shares": {"In54": 0.14, "In38": 0.12, "As32": 0.05, "As62": 0.04}}, {"eV": 1.51, "spin": "down", "filling": 0.0, "share_on_the_near_atoms": 0.4, "largest_shares": {"In54": 0.1, "In38": 0.07, "As61": 0.03, "As32": 0.03}}], "included_correction_for_periodic_images_eV": 0.13, "near_atoms_angstrom": {"In38": [-1.43, -1.09, -1.1], "In49": [1.57, -1.07, 1.04], "In54": [-1.48, 1.13, 1.18], "In33": [1.6, 1.07, -1.1], "As64": [0.12, -2.8, 2.74], "As30": [0.19, 2.78, -2.81], "As32": [-0.02, -2.86, -2.83], "As62": [-0.14, 2.85, 2.95], "As47": [-3.04, -2.96, 0.02], "As45": [-3.02, 3.02, -0.02], "As57": [3.05, 0.04, 2.99], "As29": [-3.03, 0.01, -3.02], "As41": [3.05, 3.04, 0.01], "As43": [3.07, -3.03, -0.08], "As61": [-3.07, 0.1, 3.08], "As25": [3.16, 0.02, -3.0], "In70": [-1.48, -1.5, 4.42], "O218": [-0.41, 3.14, -11.67], "Al142": [-2.1, 2.5, -11.77], "O125": [0.17, 5.64, -12.68], "Al232": [0.33, 3.86, -13.33], "O198": [-2.36, 2.83, -13.46], "O129": [0.55, 1.91, -13.95], "O141": [2.06, 4.51, -13.51], "O150": [-0.47, 4.05, 14.03], "Al156": [-3.32, 1.23, -14.24], "Al217": [-3.44, 3.98, -14.26]}}, "higher_forms_without_the_electronic_search": {"HSE06": [{"eV_higher": 0.11, "net_spin_moment_mu_B": 1, "new_bonds_angstrom": {"In33–In49": 3.03, "In38–In54": 3.17, "O186–Al255": 2.21}}], "r²SCAN": [{"eV_higher": 0.11, "net_spin_moment_mu_B": 1, "new_bonds_angstrom": {"In33–In49": 3.22, "In38–In49": 3.1}}]}}, {"charge": "−3", "formation_energy_eV": {"HSE06": 5.87, "HISS": 6.98, "r²SCAN": 5.07}, "in_HSE06": {"net_spin_moment_mu_B": 0, "atoms": [{"atom": "In33", "bonds_angstrom": {"As25": 2.667, "As41": 2.672, "As30": 2.731, "In49": 2.86}, "bond_angles_degrees": [98.2, 99.9, 108.2, 108.5, 114.9, 125.3], "iao_charge": 0.11, "iao_charge_in_the_clean_stack": 0.25}, {"atom": "In49", "bonds_angstrom": {"In54": 2.834, "In33": 2.86, "In38": 2.877, "As64": 3.0}, "bond_angles_degrees": [88.0, 93.6, 94.5, 97.5, 101.4, 162.7], "iao_charge": -0.07, "iao_charge_in_the_clean_stack": 0.26}, {"atom": "In54", "bonds_angstrom": {"As61": 2.639, "As62": 2.656, "As45": 2.719, "In49": 2.834}, "bond_angles_degrees": [104.1, 104.4, 106.5, 107.4, 108.5, 125.1], "iao_charge": 0.11, "iao_charge_in_the_clean_stack": 0.26}, {"atom": "In38", "bonds_angstrom": {"As47": 2.688, "As32": 2.698, "As29": 2.753, "In49": 2.877}, "bond_angles_degrees": [100.7, 103.3, 104.4, 109.6, 110.9, 126.9], "iao_charge": 0.11, "iao_charge_in_the_clean_stack": 0.27}, {"atom": "As43", "bonds_angstrom": {"In34": 2.618, "In52": 2.633, "In35": 2.633}, "bond_angles_degrees": [99.4, 102.7, 105.0], "iao_charge": -0.29, "iao_charge_in_the_clean_stack": -0.26}, {"atom": "As57", "bonds_angstrom": {"In65": 2.628, "In66": 2.643, "In50": 2.653}, "bond_angles_degrees": [99.2, 99.7, 105.7], "iao_charge": -0.27, "iao_charge_in_the_clean_stack": -0.26}], "distances_across_the_defect_angstrom": {"In49–In54": 2.83, "In33–In49": 2.86, "In49–In38": 2.88, "In33–In38": 3.99, "In54–In38": 4.16, "In33–In54": 4.18}, "new_bonds_angstrom": {"In33–In49": 2.86, "In38–In49": 2.88, "In49–In54": 2.83, "O186–Al255": 2.22}, "broken_bonds_angstrom": {"As43–In49": 3.45, "In49–As57": 3.13}, "largest_move_of_a_host_atom_angstrom": {"within 5 Å": 1.65, "beyond": 0.32}, "localised_orbitals": [{"eV": 0.76, "spin": "both", "filling": 1.0, "share_on_the_near_atoms": 0.64, "largest_shares": {"In38": 0.13, "In49": 0.12, "In33": 0.11, "As47": 0.04}}, {"eV": 0.81, "spin": "both", "filling": 1.0, "share_on_the_near_atoms": 0.67, "largest_shares": {"In49": 0.13, "In54": 0.13, "In33": 0.07, "In38": 0.06}}], "included_correction_for_periodic_images_eV": 0.37, "near_atoms_angstrom": {"In49": [0.49, -0.53, 0.74], "In33": [1.63, 1.21, -1.23], "In38": [-1.26, -1.54, -1.31], "In54": [-1.39, 1.38, 1.66], "As64": [0.1, -2.75, 2.72], "As57": [2.8, -0.09, 2.81], "As30": [0.22, 2.86, -2.89], "As43": [2.89, -2.9, 0.04], "As29": [-2.91, -0.06, -2.94], "As45": [-2.92, 2.96, 0.06], "As47": [-3.07, -3.01, 0.03], "As32": [0.09, -3.1, -3.04], "As41": [3.07, 3.08, 0.03], "As25": [3.2, 0.0, -3.01], "As62": [-0.05, 3.09, 3.18], "As61": [-3.14, 0.1, 3.17], "In70": [-1.5, -1.52, 4.43], "In65": [1.54, 1.44, 4.53], "In50": [4.52, 1.5, 1.56], "In34": [4.6, -1.64, -1.49], "In35": [1.68, -4.62, -1.55], "In66": [4.47, -1.32, 4.44], "In52": [4.56, -4.44, 1.38]}}, "change of HSE06's formation energy in a cell of twice the area, eV": 0.08, "higher_forms_without_the_electronic_search": {"HSE06": [{"eV_higher": 0.11, "net_spin_moment_mu_B": 0, "new_bonds_angstrom": {"In33–In38": 3.24, "In33–In49": 3.09, "In38–In54": 3.25, "In49–In54": 3.16, "O186–Al255": 2.2}}], "r²SCAN": [{"eV_higher": 0.09, "net_spin_moment_mu_B": 0, "new_bonds_angstrom": {"In33–In38": 3.22, "In33–In49": 3.1, "In38–In54": 3.24, "In49–In54": 3.17, "O186–Al255": 2.21}}, {"eV_higher": 0.18, "net_spin_moment_mu_B": 0, "new_bonds_angstrom": {"In33–In38": 3.21, "In33–In54": 3.16, "In38–In49": 3.2, "In49–In54": 3.15}}]}}], "to_add_to_HSE06's_formation_energies_eV": {"with As from InAs that is in equilibrium with the element In": -0.72}, "HSE06's levels beyond that range, without the electronic search, eV": {"−3/−4": 1.78}, "agreement_of_the_functionals": {"formation_energies_of_one_sign": "7 of 7"}, "run_times": ["r²SCAN relaxation in our DFT code, 30 runs (255 to 256 atoms): 126 to 1,500 s each on 16 vCPUs (AMD EPYC, AMD EPYC 9755, Intel Xeon, Intel Xeon 6975P-C, Intel Xeon Platinum 8259CL).", "search of the defect's forms with the learned potential PET-MAD, 2 runs (255 atoms): 219 to 397 s each on 16 vCPUs (AMD EPYC).", "r²SCAN single point with a search for lower states in our DFT code (256 atoms): 169 s on 32 vCPUs (Intel Xeon).", "r²SCAN rough single points on the proposed forms in our DFT code, 9 runs (255 atoms): 46 to 408 s each on 16 vCPUs (AMD EPYC, AMD EPYC 9755, Intel Xeon, Intel Xeon 6975P-C).", "relaxations with a learned potential, and not DFT, 16 runs (255 atoms): 3 to 14 s each on one shared H100.", "r²SCAN relaxation in our DFT code, 29 runs (255 to 256 atoms): 14 to 40 s each on one H100.", "r²SCAN single point with a search for lower states in our DFT code, 9 runs (255 atoms): 14 to 17 s each on one H100.", "HSE06 relaxation in our DFT code, 24 runs (255 to 511 atoms): 20 to 140 s each on one H100.", "HSE06 single point with a search for lower states in our DFT code (256 atoms): 52 s on one H200.", "HSE06 single point with a search for lower states in our DFT code, 18 runs (255 atoms): 48 to 85 s each on one H100.", "HISS single point with a search for lower states in our DFT code, 7 runs (255 atoms): 63 to 65 s each on one H100.", "HISS single point with a search for lower states in our DFT code (256 atoms): 79 s on one H200.", "TASK single point with a search for lower states in our DFT code, 7 runs (255 atoms): 15 to 22 s each on one H100.", "TASK single point with a search for lower states in our DFT code (256 atoms): 122 s on 32 vCPUs (AMD EPYC).", "HSE06 relaxation in our DFT code (512 atoms): 60 s on one H200."]}